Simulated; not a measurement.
{"formula": "CdTe", "space_group": "F-43m", "property": "point defect", "of": {"defect": "P on Te's site"}, "method": {"name": "HSE06 supercell at one k-point, with the atoms relaxed from where r²SCAN+rVV10 left them after a search in PBEsol, and corrected for its size, with r²SCAN+rVV10's changes of energy in a larger supercell of 128 atoms", "program": "VASP 6.6.1, with our DFT code for the band gap and the permittivities, and pydefect 0.10.1 for the correction", "known_error": "This sort of defect wasn't checked systematically, but donors' levels deeper than 0.1 eV were 0.3 eV from measured ones on average, and anion vacancies' 0.5 eV; those tests had no larger supercell and no relaxation in the hybrid. This method failed a later check on impurities of many sorts, though it would have passed without the cases in Ge. It missed 11 of 52 measured levels, and we allowed at most a fifth. With each missed one put at a band edge, it was off by 17% of the gap on average, and a guess of mid-gap by 24%. That leaves out 54 more, which it hadn't settled or hadn't been run for. Of the 33 in hosts other than Ge it missed 2, and was off by 9%, against that guess's 24%."}, "notes": ["Charges from +1 to −1 were calculated, in a supercell of 54 atoms whose images lie 13.8 Å apart. There, at one mean-value k-point, away from Γ, VASP relaxed eight defect structures with PBEsol, and then, with r²SCAN+rVV10, the best at each charge that the defect held. A relaxation stops, often at its first step in the second functional, once it is predicted to gain under 4 meV more in the first or 8 meV in the second, and that gain is counted. One that runs out of steps may have up to 50 meV left. The size correction (after Kumagai and Oba) uses a static permittivity of 10.5.", "Only the nearest neighbours are listed, so longer bonds may be left out.", "The remaining notes are on the crystal's structure and ground state.", "Without spin–orbit coupling, a narrow gap in r²SCAN+rVV10 of a compound of Sb, Te, Hg or Tl can be too wide as well as too narrow.", "With spin–orbit coupling a gap in r²SCAN+rVV10 is usually too narrow, so it needn't be nearer the real one than the gap without."], "caution": "Some of these results are doubtful; see the notes after them.", "values": {"host_band_gap_eV": 1.57, "stable_charges": [0, -1], "transition_levels": [{"charges": "0/-1", "above_valence_band_eV": null, "below_conduction_band_eV": null}]}, "structure": {"cell": {"a": 6.52}, "sites": [["Cd", "4a", 0, 0, 0], ["Te", "4c", 0.25, 0.25, 0.25]], "relaxed_in": "r²SCAN+rVV10", "starting_structure": "a measured one from the Crystallography Open Database"}, "ground_state": {"method": "r²SCAN+rVV10", "program": "our DFT code", "energy_above_hull_meV_per_atom": 0, "magnetic_order": "none"}, "notes_on_the_results": {"notes": ["VASP then relaxed the perfect cell and three of the defect's structures in HSE06, on the same lattice but without dispersion forces. The perfect cell's atoms hardly moved. The valence-band top is the perfect cell's highest level, moved by r²SCAN's step from its k-point to the true top, and the gap of 1.6 eV is HSE06's by our DFT code. These values leave out spin–orbit coupling, which narrows the ground state's gap by 0.26 eV.", "A carrier is widely spread in the hybrid. In so small a cell its exchange with itself and the size correction then make its level too deep, so that isn't settled. In our tests such acceptors came out 0.15 to 0.35 eV deeper than measured.", "With r²SCAN+rVV10, VASP also relaxed the states that are stable or nearly so in a larger supercell, of 128 atoms whose images lie 18.4 Å apart, and corrected them likewise. That changed their energies by −0.02 eV at +1 and −0.01 eV at −1. HSE06 wasn't run in that cell, and its energies at those charges are given the same changes.", "As the Fermi level rises through the gap, the defect's charge goes from 0 to −1. (0/−1) isn't settled, and came out 0.20 eV above the valence-band top and 1.38 eV below the conduction-band bottom. No positive state was found to be stable in the gap (though the crossing (+1/0) lies only 0.04 eV inside the valence band).", "Counting from the valence-band top, the study from r²SCAN+rVV10's energies, in the same gap, has (0/−1) shallow, about 0.075 eV from the valence-band top by a hydrogen-like model.", "At a charge of −1, it has 4 Cd at 2.51 Å, where Te had 4 Cd at 2.82 Å. At a charge of 0, with one unpaired electron, it has 4 Cd at 2.52 Å, where Te had 4 Cd at 2.82 Å.", "At a charge of +1 it can rearrange, but the best such structure that was found misses being stable by 0.04 eV where it comes nearest: it has 3 Cd at 2.55 to 2.58 Å and 1 Te at 2.55 Å, where Te had 4 Cd at 2.82 Å, and lies 1.1 Å off the site, and one Te atom has moved 1.1 Å towards the defect's site.", "The defect's own relaxation in HSE06 gained 0.01 eV at +1, 0.00 eV at 0 and 0.00 eV at −1. At a charge of 0 a carrier has a wide orbital, which in so small a cell gains up to 0.07 eV too much by exchange with itself, so it may be bound that much less.", "The following capture's numbers are only for information, and aren't settled, since its level isn't. At a charge of 0 the defect can capture an electron from the conduction-band bottom, which frees 1.38 eV. The atoms then move, by 0.5 amu^½ Å in mass-weighted distance, and give 0.05 eV to phonons, so the emission peaks at 1.32 eV. Of that relaxation, 0.04 eV is the correction for the cell's size, mostly for the ions' polarisation beyond it. The motion and its forces are only those within the cell. They relax too little within the cell for the phonons' energy to be told from noise, but by a classical estimate the band is 0.13 eV wide at half its height at 300 K. The two states' parabolas cross 8.0 eV up, which is the classical barrier to capture without light. Any error in HSE06's gap passes into these energies."]}, "run_times": {"this_property": ["Our DFT code, r²SCAN single point, 2 runs (2 atoms): 2 s (5×5×5 k-mesh) and 3 s (8×8×8 k-mesh) on 4 vCPUs (Intel Xeon 6975P-C).", "Our DFT code, r²SCAN single point with band energies, 3 runs (2 atoms): from 3 s (7×7×7 k-mesh, bands at 4 k-points) to 5 s (5×5×5 k-mesh, bands at 2 k-points) on 4 vCPUs, summing to 12 s.", "Our DFT code, HSE06 single point (2 atoms, 6×6×6 k-mesh): 4 s on 16 vCPUs (AMD EPYC).", "Our DFT code, r²SCAN DFPT Γ-point phonons, permittivity and Born charges with their ground state (2 atoms, 7×7×7 k-mesh, 10×10×10 k-mesh for the density and further k-points of its own for the field's response): 36 s on 4 vCPUs (AMD EPYC).", "pydefect, finite-size charge corrections, 13 runs: 2 to 3 s each on 4 vCPUs, summing to 28 s.", "Its runs, timed or not, include those on the perfect crystal, and the semilocal search for the defect's structures."]}}